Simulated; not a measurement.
{"material": "amorphous SiO₂/largely crystalline HfO₂ with an oxide layer of 75% Nb and 25% Sr", "family": "dipole layers between amorphous silica and largely crystalline hafnia", "design": {"dopant": "Sr", "codopant": "Nb", "share": 75}, "added_cations_1e14_per_cm2": {"Nb": 5.44, "Sr": 1.81}, "method": "Learned potentials made this structure. NEP89 quenched the two films, and PET-MAD relaxed them, and then, with every mass set to 25 u, melted the middle of the stack at 5000 K, held it at 3200 K for 4.5 ps, cooled it to 1400 K in 9 ps and then to 100 K, and relaxed it. r²SCAN at 500 eV (PAW, Γ point, dipole correction) then relaxed it for up to 12 steps, towards 0.12 eV/Å. Atoms tagged 0 stayed where the potentials put them, and those tagged 2 moved as one body. The undoped stacks' and crystalline oxides' values were calculated beforehand in the DFT code, with the same PAW files. A threshold shift is the vacuum step of a blank, which is the same stack with a layer of HfO₂, less this stack's.", "check_against_measurements": "This method missed its check: for six elements, differences between mean shifts were 0.32 V off, where 0.25 was allowed and predicting no change gives 0.44. That supports a large change's direction, and not its size. The other quantities are unchecked. No measured shift was compared for Nb. Measured with Sr alone, in other stacks: the most negative of five caps of unknown dose (Kirsch et al., Applied Physics Letters, 2008), whose shifts were 0.25 to 0.6 V in size (Sivasubramani et al., VLSI Symposium 2007).", "limits": "There is no silicon channel, gate metal or fixed charge, and the layer was put at the interface by hand. The potentials have no explicit long-range electrostatics. PET-MAD's energies favour large dipoles more than r²SCAN's do, so it probably exaggerates differences between layers. The slab's free faces can set its gap. The melt's height is fixed by an assumed volume for each oxide, which the added thickness mostly repeats.", "note": "This is one small glass. Its step scatters from glass to glass by 0.6 to 1.2 V, depending on the layer, so only the mean of many is a prediction. A state's shares are as the DFT code divides it among the atoms, and another division would give other shares.", "zero_of_the_shifts": "The blank only adds HfO₂ to HfO₂, which should shift nothing, yet its vacuum step lies 0.26 ± 0.05 V from that of the stack with no layer, for an unknown cause. So the zero of these shifts is unsure by about that much, and those from the blank were mostly more negative than the measured ones.", "threshold_shift_of_all_cells_V": {"mean": -0.516, "standard_error": 0.071, "cells": 128, "mean_from_the_stack_with_no_layer": -0.252}, "r2SCAN": {"vacuum_step_hafnia_less_silica_eV": -0.253, "slab_gap_eV": 3.013, "highest_filled_state_shares": {"O": 0.95, "Si": 0.0, "Hf": 0.05, "Sr": 0.0, "Nb": 0.0}, "lowest_empty_state_shares": {"O": 0.31, "Si": 0.01, "Hf": 0.02, "Sr": 0.0, "Nb": 0.66}, "threshold_shift_V": -1.116, "largest_force_left_eV_per_angstrom": 0.109, "dopants": {"Nb": {"effective_coordination_number": 4.77, "oxygen_bond_angstrom": 1.933, "share_of_its_oxygens_on_Si": 0.22, "share_of_its_oxygens_on_Hf": 0.59}, "Sr": {"effective_coordination_number": 5.18, "oxygen_bond_angstrom": 2.54, "share_of_its_oxygens_on_Si": 0.2, "share_of_its_oxygens_on_Hf": 0.5}}, "Si_O_Si_bridges": 44, "oxygens_on_one_Si": 8, "O_O_bonds": 0}, "structure_from_the_learned_potentials": {"cell_angstrom": [10.5, 10.5, 30.0], "elements": "O O Si O O O O Si Si O O Si O O O Si O O Si Si Si O O Si O O O Si O O Si Si O O O O O Si Si O O O Si Si O O Si O O Si O O O O O O O O O Si O Si Si O O O O Si Si O O Si Hf O O O Hf Hf O O O Hf O Hf O Hf Hf O O Hf Hf O O O O Hf O O O O Hf Hf O Hf Hf O O O O O O O O O Hf Hf Hf Hf O O O O O Hf O O Hf O O O O Hf O O O Hf Hf O O O Hf O O O O Sr O O O Nb O O Nb Sr O Nb O Nb Nb O O O O O O O O Nb O", "tags": "1000101110101100011011011111001100111011010100010001010111100101000010001122121211112122222221222112121221121122111212221221111111121222112212211111111111111111111111111", "positions_angstrom": [[9.952, 2.927, 10.552], [0.514, 7.755, 8.178], [7.578, 5.099, 6.217], [5.448, 2.96, 7.571], [10.143, 0.274, 11.29], [6.96, 9.418, 6.0], [9.769, 6.562, 16.703], [9.752, 3.692, 11.99], [2.6, 0.58, 9.556], [1.35, 4.02, 5.632], [2.684, 7.296, 19.006], [0.034, 3.964, 6.617], [1.301, 1.499, 9.614], [4.591, 4.324, 16.013], [3.249, 5.728, 5.863], [6.077, 6.374, 8.471], [7.47, 6.648, 5.643], [9.982, 6.435, 10.009], [10.28, 1.385, 10.108], [3.808, 7.034, 6.627], [6.789, 2.692, 11.986], [8.187, 3.465, 12.252], [5.039, 7.69, 5.798], [8.974, 9.736, 11.78], [1.473, 7.08, 11.823], [7.869, 9.787, 10.587], [6.713, 1.701, 10.679], [5.048, 4.911, 10.855], [6.71, 7.757, 7.904], [0.316, 5.029, 7.808], [6.636, 0.186, 9.992], [3.966, 9.282, 11.175], [4.504, 6.445, 8.001], [2.979, 3.756, 7.704], [0.242, 2.936, 13.027], [2.963, 0.053, 11.034], [9.992, 5.314, 12.218], [4.164, 3.02, 8.528], [10.29, 6.774, 11.561], [1.982, 9.566, 14.547], [4.05, 3.232, 5.38], [2.0, 5.97, 9.523], [5.555, 2.891, 5.965], [0.466, 5.857, 15.931], [9.461, 0.794, 8.811], [3.743, 1.508, 8.936], [9.966, 0.881, 7.281], [5.366, 9.84, 10.574], [0.534, 10.145, 6.969], [2.902, 4.169, 6.113], [2.411, 9.718, 8.708], [6.023, 5.972, 10.06], [6.595, 4.036, 5.453], [6.582, 1.81, 13.322], [0.008, 2.388, 7.005], [8.751, 2.065, 14.804], [3.73, 8.667, 12.633], [3.786, 5.712, 11.514], [3.52, 7.998, 10.248], [0.559, 6.25, 8.819], [9.084, 4.483, 6.051], [7.728, 0.956, 14.185], [1.488, 8.949, 7.622], [4.425, 3.864, 9.834], [8.576, 0.774, 6.471], [6.12, 1.372, 5.79], [6.996, 5.216, 7.752], [7.029, 0.372, 6.726], [2.748, 6.689, 10.749], [2.605, 8.134, 6.737], [6.599, 0.377, 8.35], [6.583, 7.89, 6.279], [1.708, 1.971, 19.361], [3.01, 8.892, 21.014], [6.486, 5.505, 24.612], [1.567, 0.257, 22.806], [4.315, 3.683, 20.546], [2.678, 9.004, 23.088], [0.484, 0.336, 19.032], [9.344, 3.756, 22.607], [5.563, 5.435, 21.081], [9.835, 10.242, 17.275], [1.713, 5.625, 16.947], [9.652, 3.867, 20.378], [4.044, 2.007, 24.576], [1.741, 9.104, 19.382], [0.092, 0.254, 24.193], [4.097, 0.258, 22.612], [9.293, 2.007, 24.567], [2.681, 2.007, 23.097], [7.928, 5.504, 23.084], [9.291, 5.51, 24.563], [6.488, 9.0, 24.612], [2.849, 2.267, 20.975], [1.235, 2.005, 24.62], [5.343, 0.252, 24.197], [4.095, 3.754, 22.613], [8.218, 9.131, 20.978], [10.262, 4.361, 15.542], [6.814, 3.753, 22.805], [4.273, 7.183, 20.493], [5.341, 7.252, 24.19], [0.407, 0.929, 15.852], [5.342, 3.753, 24.198], [7.93, 2.004, 23.09], [8.231, 5.522, 20.986], [3.232, 3.618, 18.642], [1.564, 3.755, 22.807], [2.94, 5.334, 20.778], [5.825, 0.285, 18.833], [9.342, 7.254, 22.601], [6.814, 0.254, 22.803], [0.626, 3.667, 18.922], [0.103, 2.057, 20.74], [6.882, 2.014, 19.225], [0.089, 3.755, 24.196], [5.63, 10.472, 16.832], [2.678, 5.507, 23.09], [1.234, 5.508, 24.614], [9.346, 0.259, 22.605], [5.484, 8.714, 20.529], [4.092, 7.252, 22.606], [6.487, 2.001, 24.616], [4.621, 10.465, 20.532], [5.79, 3.817, 19.098], [8.522, 0.82, 18.505], [9.45, 0.282, 20.457], [5.426, 1.914, 20.699], [0.288, 8.927, 20.73], [7.128, 6.229, 16.244], [4.08, 1.135, 15.693], [0.089, 7.254, 24.188], [8.93, 9.039, 16.029], [1.561, 7.255, 22.796], [4.044, 9.003, 24.562], [7.928, 9.004, 23.082], [1.796, 5.37, 18.954], [5.758, 2.189, 17.189], [6.812, 7.254, 22.795], [1.236, 9.002, 24.612], [9.303, 7.52, 20.354], [9.293, 9.006, 24.558], [4.043, 5.508, 24.568], [8.187, 3.85, 18.975], [8.395, 10.344, 13.163], [4.724, 6.915, 16.67], [8.093, 1.91, 20.895], [7.932, 6.816, 18.888], [3.885, 9.372, 16.724], [2.447, 0.004, 16.186], [2.338, 1.604, 17.375], [6.513, 8.676, 17.115], [0.382, 2.668, 14.923], [7.277, 3.876, 15.89], [9.504, 8.641, 18.538], [6.78, 5.397, 19.592], [0.896, 6.722, 14.588], [3.941, 2.831, 16.743], [8.131, 7.606, 17.027], [6.908, 0.281, 15.367], [3.55, 7.029, 14.653], [5.338, 6.434, 18.875], [5.775, 3.973, 11.948], [2.125, 2.97, 15.238], [9.559, 8.177, 11.978], [0.137, 5.848, 20.042], [3.026, 0.19, 19.344], [2.312, 7.864, 13.81], [1.346, 9.375, 17.268]]}, "structure_after_r2SCAN": {"cell_angstrom": [10.5, 10.5, 30.0], "elements": "O O Si O O O O Si Si O O Si O O O Si O O Si Si Si O O Si O O O Si O O Si Si O O O O O Si Si O O O Si Si O O Si O O Si O O O O O O O O O Si O Si Si O O O O Si Si O O Si Hf O O O Hf Hf O O O Hf O Hf O Hf Hf O O Hf Hf O O O O Hf O O O O Hf Hf O Hf Hf O O O O O O O O O Hf Hf Hf Hf O O O O O Hf O O Hf O O O O Hf O O O Hf Hf O O O Hf O O O O Sr O O O Nb O O Nb Sr O Nb O Nb Nb O O O O O O O O Nb O", "tags": "1000101110101100011011011111001100111011010100010001010111100101000010001122121211112122222221222112121221121122111212221221111111121222112212211111111111111111111111111", "positions_angstrom": [[9.944, 2.893, 10.556], [0.514, 7.755, 8.178], [7.578, 5.099, 6.217], [5.448, 2.96, 7.571], [10.139, 0.227, 11.281], [6.96, 9.418, 6.0], [9.834, 6.377, 16.677], [9.771, 3.626, 12.016], [2.613, 0.57, 9.572], [1.35, 4.02, 5.632], [2.7, 7.089, 19.033], [0.034, 3.964, 6.617], [1.306, 1.476, 9.64], [4.626, 4.142, 16.088], [3.249, 5.728, 5.863], [6.077, 6.374, 8.471], [7.47, 6.648, 5.643], [9.988, 6.402, 10.012], [10.281, 1.357, 10.119], [3.808, 7.034, 6.627], [6.809, 2.638, 12.014], [8.211, 3.394, 12.29], [5.039, 7.69, 5.798], [8.977, 9.676, 11.766], [1.484, 7.016, 11.813], [7.883, 9.729, 10.56], [6.746, 1.656, 10.692], [5.077, 4.891, 10.859], [6.71, 7.757, 7.904], [0.316, 5.029, 7.808], [6.651, 0.153, 9.994], [3.979, 9.242, 11.17], [4.504, 6.445, 8.001], [2.979, 3.756, 7.704], [0.282, 2.851, 13.015], [2.987, 0.026, 11.038], [10.005, 5.253, 12.215], [4.164, 3.02, 8.528], [10.304, 6.715, 11.568], [2.035, 9.392, 14.569], [4.05, 3.232, 5.38], [2.006, 5.963, 9.5], [5.555, 2.891, 5.965], [0.557, 5.668, 15.945], [9.461, 0.794, 8.811], [3.743, 1.508, 8.936], [9.966, 0.881, 7.281], [5.375, 9.806, 10.554], [0.534, 10.145, 6.969], [2.902, 4.169, 6.113], [2.411, 9.718, 8.708], [6.033, 5.969, 10.057], [6.595, 4.036, 5.453], [6.592, 1.723, 13.325], [0.008, 2.388, 7.005], [8.795, 1.942, 14.793], [3.759, 8.595, 12.614], [3.803, 5.692, 11.499], [3.51, 7.981, 10.222], [0.559, 6.25, 8.819], [9.084, 4.483, 6.051], [7.736, 0.864, 14.189], [1.488, 8.949, 7.622], [4.445, 3.869, 9.82], [8.576, 0.774, 6.471], [6.12, 1.372, 5.79], [6.996, 5.216, 7.752], [7.029, 0.372, 6.726], [2.759, 6.664, 10.734], [2.605, 8.134, 6.737], [6.599, 0.377, 8.35], [6.583, 7.89, 6.279], [1.724, 1.761, 19.394], [3.032, 8.69, 21.032], [6.503, 5.29, 24.639], [1.584, 0.042, 22.833], [4.343, 3.471, 20.587], [2.695, 8.789, 23.115], [0.5, 0.127, 19.054], [9.361, 3.541, 22.634], [5.588, 5.245, 21.121], [9.868, 10.052, 17.287], [1.779, 5.43, 16.983], [9.658, 3.644, 20.388], [4.061, 1.792, 24.603], [1.774, 8.902, 19.388], [0.109, 0.039, 24.22], [4.114, 0.043, 22.639], [9.31, 1.792, 24.594], [2.698, 1.792, 23.124], [7.945, 5.29, 23.111], [9.308, 5.295, 24.59], [6.505, 8.785, 24.639], [2.871, 2.057, 21.0], [1.252, 1.79, 24.647], [5.36, 0.037, 24.224], [4.112, 3.539, 22.64], [8.25, 8.925, 20.993], [10.376, 4.159, 15.577], [6.83, 3.538, 22.832], [4.293, 6.99, 20.529], [5.358, 7.037, 24.217], [0.432, 0.758, 15.853], [5.359, 3.538, 24.225], [7.947, 1.789, 23.116], [8.25, 5.287, 21.006], [3.271, 3.407, 18.672], [1.581, 3.54, 22.833], [2.965, 5.122, 20.8], [5.838, 0.064, 18.861], [9.359, 7.039, 22.628], [6.831, 0.039, 22.829], [0.651, 3.464, 18.955], [0.131, 1.843, 20.762], [6.89, 1.793, 19.268], [0.106, 3.54, 24.222], [5.68, 10.268, 16.863], [2.695, 5.292, 23.117], [1.251, 5.293, 24.641], [9.363, 0.044, 22.632], [5.51, 8.513, 20.589], [4.109, 7.038, 22.633], [6.504, 1.786, 24.643], [4.632, 10.256, 20.57], [5.824, 3.616, 19.151], [8.538, 0.625, 18.506], [9.469, 0.069, 20.482], [5.449, 1.701, 20.734], [0.316, 8.716, 20.731], [7.177, 6.019, 16.325], [4.13, 0.937, 15.729], [0.106, 7.04, 24.214], [8.974, 8.849, 16.035], [1.578, 7.04, 22.822], [4.061, 8.788, 24.589], [7.945, 8.789, 23.109], [1.822, 5.166, 19.003], [5.786, 1.998, 17.248], [6.829, 7.039, 22.822], [1.253, 8.787, 24.639], [9.338, 7.31, 20.393], [9.31, 8.791, 24.584], [4.06, 5.293, 24.594], [8.221, 3.645, 18.945], [8.388, 10.256, 13.15], [4.76, 6.709, 16.689], [8.125, 1.719, 20.911], [7.981, 6.608, 18.924], [3.93, 9.19, 16.767], [2.494, -0.16, 16.22], [2.358, 1.427, 17.391], [6.569, 8.481, 17.103], [0.456, 2.479, 14.903], [7.492, 3.68, 16.17], [9.529, 8.441, 18.539], [6.799, 5.209, 19.625], [1.022, 6.527, 14.61], [3.985, 2.641, 16.78], [8.195, 7.413, 17.061], [6.939, 0.172, 15.379], [3.693, 6.918, 14.611], [5.367, 6.255, 18.909], [5.805, 3.929, 11.928], [2.206, 2.735, 15.203], [9.575, 8.124, 11.971], [0.155, 5.64, 20.067], [3.043, -0.008, 19.365], [2.396, 7.716, 13.823], [1.388, 9.195, 17.281]]}, "run_times": ["melt and quench of 2 cells with the learned potential PET-MAD, 64 runs (169 atoms): 2,205 to 4,944 s each on 4 vCPUs (AMD EPYC, Intel Xeon).", "r²SCAN relaxation, 128 runs (169 atoms): 111 to 1,099 s each on 16 vCPUs (AMD EPYC, Intel Xeon).", "HSE06 single point, 4 runs (169 atoms): 455 to 618 s each on 16 vCPUs (AMD EPYC)."]}